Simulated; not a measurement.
{"formula": "MnTiO3", "space_group": "Cmcm", "property": "effective masses", "method": {"name": "r²SCAN+U without spin–orbit coupling or phonons, as the bare bands' conductivity masses, averaged over each edge's carriers at 300 K", "program": "The DFT code and BoltzTraP2 26.3.1", "known_error": "We have no test on magnets, whose masses depend strongly on the functional and the U."}, "notes": ["A carrier's mass is the harmonic mean over directions.", "The distance to the next band is the least at one k-point, among the states within 0.1 eV of the edge.", "The moments are held in their order, which a real crystal may have lost at 300 K. Another order, even of nearly the same energy, can halve or double a heavy mass.", "Values are capped at 50 mₑ. A heavier mass is only rough, and the interpolation's noise can make it far too light.", "These masses can depend strongly on the U, and with the same U two codes differed by a quarter in one of our tests. Real carriers in such a crystal may hop as small polarons, which are left out.", "The remaining notes are on the crystal's structure and ground state.", "In our tests on oxides of divalent Mn or Ni, the gap in r²SCAN with a U was mostly too narrow, by up to 1.8 eV.", "r²SCAN+U can choose the wrong magnetic order, or give one to a crystal that really has none."], "caution": "The crystal's structure or ground state is in some doubt; see the notes after the results.", "values": {"electron_mass_mₑ": 1.9, "electron_masses_by_direction_mₑ": {"along c": 1.3, "along a": 1.3, "along b": "over 50"}, "electron_density_of_states_mass_mₑ": 2.6, "effective_density_of_conduction_states_at_300_K_per_cm3": 1e+20, "distance_to_the_next_conduction_band_of_its_spin_eV": 0.1, "hole_mass_mₑ": 1.5, "hole_masses_by_direction_mₑ": {"along c": 0.87, "along a": 1.2, "along b": "over 50"}, "hole_density_of_states_mass_mₑ": 2.6, "effective_density_of_valence_states_at_300_K_per_cm3": 1e+20, "distance_to_the_next_valence_band_of_its_spin_eV": 0.72}, "structure": {"cell": {"a": 5.413, "b": 10.552, "c": 5.358}, "sites": [["Mn", "4c", 0, 0.087, 0.25], ["Ti", "4c", 0, 0.4352, 0.25], ["O", "4c", 0, 0.2733, 0.25], ["O", "8e", 0.2652, 0, 0]], "relaxed_in": "r²SCAN+U (U = 1.7 eV on Mn and 1.4 eV on Ti)", "starting_structure": "a calculated one from the Open Quantum Materials Database"}, "ground_state": {"method": "r²SCAN+U", "program": "dft", "energy_above_hull_meV_per_atom": 86, "magnetic_order": "antiferromagnetic"}, "notes_on_the_results": {"notes": ["Electrons: 1.29 mₑ along c, 1.29 along a and 140 along b, with a harmonic mean of 1.92. Their density-of-states mass, with all bands and valleys, is 2.58 mₑ. At the edge's own wavevector, the next band of its spin lies 0.15 eV higher. Among the states within 0.1 eV of the edge, that vertical distance falls to about 0.10 eV.", "Holes: 0.87 mₑ along c, 1.25 along a and over 100000 along b, with a harmonic mean of 1.54. Their density-of-states mass, with all bands and valleys, is 2.57 mₑ. At the edge's own wavevector, the next band of its spin lies 0.82 eV lower. Among the states within 0.1 eV of the edge, that vertical distance falls to about 0.72 eV.", "The magnetic cell is twice as large as the crystal's primitive cell. That folds the bands, so the next band can be the same one, brought from another wavevector.", "The remaining notes are on the crystal's structure and ground state.", "The crystal lies 86 meV per atom above another structure of this formula, a measured one (COD 9007384) in space group R-3.", "In rougher runs, whose k-points may differ, another magnetic order lies only 1.2 meV per Mn above the one that is given, and has a gap in r²SCAN+U that is about 0.4 eV wider."]}, "run_times": {"this_property": ["r²SCAN+U single point with band energies, 6 runs (20 atoms, 128 k-points, spin-polarised): from 17 s (bands at 42 k-points) to 46 s (bands at 320 k-points) on 16 vCPUs, summing to 3.3 min.", "BoltzTraP2, band interpolation and Boltzmann transport (20 atoms, 6 bands, 249 irreducible k-points): 4 s on 4 vCPUs (AMD EPYC).", "Together these used 53 vCPU-minutes."]}}